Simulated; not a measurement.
{"formula": "LaCuTeS", "space_group": "P2_1/c", "property": "point defect", "of": {"defect": "Mg on La's site"}, "method": {"name": "HSE06 supercell at one k-point, with the atoms held where r²SCAN left them after a search in PBEsol, and corrected for its size", "program": "VASP 6.6.1, with our DFT code for the band gap and the permittivities, and pydefect 0.10.1 for the correction", "known_error": "Only two deep acceptors' levels were checked, which were 0.06 and 0.13 eV deeper than measured."}, "notes": ["Charges from +1 to −1 were calculated, in a supercell of 48 atoms whose images lie 10.2 Å apart. There, at one mean-value k-point, away from Γ, VASP relaxed nine defect structures with PBEsol, and then, with r²SCAN, the best at each charge that the defect held. A relaxation stops, often at its first step in the second functional, once it is predicted to gain under 4 meV more in the first or 8 meV in the second, and that gain is counted. One that runs out of steps may have up to 50 meV left. The size correction (after Kumagai and Oba) uses a static permittivity of 20 to 26 by axis.", "Only the nearest neighbours are listed, so longer bonds may be left out.", "A shallow level's depth isn't the hybrid's own, since the model takes its mass and permittivity from the study in r²SCAN.", "The remaining notes are on the crystal's structure and ground state.", "r²SCAN puts Cu's and Ag's filled d levels too high, so such a compound's gap is typically 0.6 to 1.1 eV too narrow, and can close.", "With spin–orbit coupling a gap in r²SCAN is usually too narrow, so it needn't be nearer the real one than the gap without."], "caution": "Some of these results are doubtful; see the notes after them.", "structure": {"cell": {"a": 6.514, "b": 7.792, "c": 7.512, "beta": 94.69}, "sites": [["La", "4e", 0.1428, 0.0292, 0.2765], ["Cu", "4e", 0.4289, 0.6541, 0.4564], ["Te", "4e", 0.3805, 0.1088, 0.7228], ["S", "4e", 0.0948, 0.7277, 0.4999]], "relaxed_in": "r²SCAN", "starting_structure": "a measured one from the Crystallography Open Database"}, "values": {"host_band_gap_eV": 1.07, "stable_charges": [0, -1], "transition_levels": [{"charges": "0/-1", "above_valence_band_eV": 0.01, "below_conduction_band_eV": 1.05, "kind": "shallow acceptor"}]}, "ground_state": {"method": "r²SCAN", "program": "our DFT code", "energy_above_hull_meV_per_atom": 0, "magnetic_order": "none"}, "notes_on_the_results": {"notes": ["VASP then ran HSE06 on two of the defect's structures and on the perfect cell, with the atoms held. Those are the states that were stable in r²SCAN or might become so, and the hybrid hasn't tested any other charge. The valence-band top is the perfect cell's highest level, moved by r²SCAN's step from its k-point to the true top, and the gap of 1.1 eV is HSE06's by our DFT code. These values leave out spin–orbit coupling, which narrows the ground state's gap by 0.14 eV.", "As the Fermi level rises through the gap, the defect's charge goes from 0 to −1. (0/−1) is shallow: no deeper state of its hole was found, and a hydrogen-like model with a calculated band mass of 0.53 free-electron masses binds it by roughly 0.015 eV. No positive state was found to be stable in the gap.", "Counting from the valence-band top, the study from r²SCAN's energies, in the same gap, has (0/−1) shallow, about 0.015 eV from the valence-band top by a hydrogen-like model.", "At a charge of −1, it has 4 S at 2.53 to 3.08 Å, 1 Te at 3.10 Å and 1 Cu at 3.52 Å, where La had 4 S at 2.88 to 3.04 Å, 4 Te at 3.26 to 3.63 Å and 1 Cu at 3.47 Å (of which 3 Te are now 3.49 to 4.16 Å away), and lies 0.6 Å off the site.", "In HSE06 some of the charge is in a band at a charge of 0, so that state is left out.", "Much of the conduction-band bottom lies on La, whose 4f levels r²SCAN misplaces, so the defect's levels are less sure than usual.", "These further numbers aren't settled. A state at a charge of 0 isn't counted, since some of the charge is in a band. If it is counted, then by HSE06's own states, at 0 and −1, (0/−1) lies 0.01 eV above the valence-band top. The energy of so spread a hole depends on the cell. At its one k-point, the perfect crystal's highest filled level lies 0.26 eV below the valence-band top, and the hole gains up to 0.11 eV by exchange with itself."]}, "run_times": {"this_property": ["Our DFT code, r²SCAN single point (16 atoms, 24 k-points): 17 s on 4 vCPUs (AMD EPYC).", "Our DFT code, HSE06 single point, 2 runs (16 atoms, 48 k-points): 2.9 min each on 32 vCPUs (AMD EPYC).", "Our DFT code, r²SCAN single point with band energies (16 atoms, 54 k-points, bands at 4 k-points): 23 s on 4 vCPUs (AMD EPYC).", "Our DFT code, r²SCAN DFPT Γ-point phonons, permittivity and Born charges with their ground state (16 atoms, 112 k-points, further k-points of its own for the field's response): 10 min on 16 vCPUs (AMD EPYC).", "pydefect, finite-size charge corrections, 8 runs: 2 to 3 s each on 4 vCPUs, summing to 22 s.", "Its runs, timed or not, include those on the perfect crystal, and the semilocal search for the defect's structures."]}}